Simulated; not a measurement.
{"formula": "Cs2KMoBr6", "space_group": "Fm-3m", "property": "Bader charges", "method": {"name": "r²SCAN+U+rVV10 (U = 2.7 eV on Mo), with Bader's analysis of the density", "program": "our DFT code", "known_error": "In our tests on over 100 crystals, our DFT code's and VASP's mean charges of an element differed by 0.01 e in the median, and by about 0.3 e at most, in perchlorates, where our DFT code's match a calculation with all the electrons."}, "notes": ["A Bader charge is not an oxidation state: in a salt it's usually smaller, and in an alloy it also counts how the atoms share the space.", "Our own script averages the atoms' charges, and gives any maximum of the density on a bond between two like atoms of a non-metal or metalloid to those atoms.", "The remaining notes are on the crystal's structure and ground state.", "r²SCAN+U+rVV10 can choose the wrong magnetic order, or give one to a crystal that really has none."], "caution": "The crystal's structure or ground state is in some doubt; see the notes after the results.", "structure": {"cell": {"a": 11.309}, "sites": [["Cs", "8c", 0.25, 0.25, 0.25], ["K", "4a", 0, 0, 0], ["Mo", "4b", 0.5, 0.5, 0.5], ["Br", "24e", 0.2693, 0, 0]], "relaxed_in": "r²SCAN+U+rVV10 (U = 2.7 eV on Mo)", "starting_structure": "a calculated one from the Materials Project"}, "values": {"mean_charges_e": {"Cs": 0.88, "K": 0.82, "Mo": 1.57, "Br": -0.69}, "mean_basin_volumes_Å3": {"Cs": 42.1, "K": 19.1, "Mo": 15.0, "Br": 40.4}}, "ground_state": {"method": "r²SCAN+U+rVV10", "program": "our DFT code", "energy_above_hull_meV_per_atom": 15, "magnetic_order": "antiferromagnetic"}, "notes_on_the_results": {"notes": ["The remaining notes are on the crystal's structure and ground state.", "The spins lie 8.0 Å or more apart and hardly couple, so they would be paramagnetic at all but the lowest temperatures.", "The gap in r²SCAN+U+rVV10 may be too narrow, but a U on Mo or W can also open a gap in a crystal that is really a metal."]}, "run_times": {"this_property": ["Our DFT code, r²SCAN+U+rVV10 single point with Bader charges (20 atoms, 64 k-points, spin-polarised): 42 s on 16 vCPUs (Intel Xeon)."]}}